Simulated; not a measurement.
{"formula": "PbPuO4", "space_group": "Pbcm", "property": "refractive index and optical absorption", "method": {"name": "r²SCAN by independent particles, moved to HSE06's gap, without excitons, local fields, phonons or spin–orbit coupling", "program": "dft", "known_error": "We have no test on magnets, and in our tests on 54 other crystals with direct gaps over 1.2 eV, it missed the refractive index measured below the gap by 3% on average."}, "notes": ["Spin–orbit coupling, which is left out, splits a partly filled f shell, and may change the gap and this spectrum markedly.", "The onsets share the error of HSE06's gap. We have no test on such magnets, and in our tests on four magnetic dioxides of actinides HSE06 missed the measured gap by 0.3 eV on average.", "Coordinates of k are in the reciprocal axes of the conventional cell.", "The remaining notes are on the crystal's structure and ground state.", "A partly filled 5f shell has several states in r²SCAN, and a calculation can end in one that is up to 0.1 eV per atom above the lowest, with another gap and another ranking of the magnetic orders.", "r²SCAN puts the filled 5f levels of plutonium too high and the empty ones too low, so the real gap may be much wider than r²SCAN's, as it was by 1.5 to 2 eV in our tests of three dioxides.", "The ground state's two gaps alone don't show whether spin–orbit coupling has inverted the bands.", "With spin–orbit coupling a gap in r²SCAN is usually too narrow, unless the bands are inverted, so it needn't be nearer the real one than the gap without.", "r²SCAN can choose the wrong magnetic order, or give one to a crystal that really has none."], "caution": "Some of these results are doubtful; see the notes after them.", "structure": {"cell": {"a": 5.419, "b": 7.988, "c": 8.229}, "sites": [["Pb", "4d", 0.4827, 0.2019, 0.25], ["Pu", "4a", 0, 0, 0], ["O", "4c", 0.1707, 0.25, 0], ["O", "4d", 0.137, 0.5357, 0.25], ["O", "8e", 0.2939, 0.5837, 0.58]], "relaxed_in": "r²SCAN", "starting_structure": "a guess, made by putting other elements into another crystal's structure, and relaxing or resizing it with learned potentials"}, "values": {"refractive_index_at_long_wavelengths": 2.46, "electronic_permittivity": 6.05, "refractive_index_at_589_nm": 3.02, "refractive_index_at_589_nm_by_polarisation": {"along a": 2.67, "along b": 2.97, "along c": 3.37}, "birefringence_at_long_wavelengths": 0.043, "birefringence_at_589_nm": 0.7, "abbe_number": null, "onset_of_direct_absorption_at_1_per_μm_eV": 2.08, "onset_above_band_gap_eV": 0.2, "onset_of_direct_absorption_at_10_per_μm_eV": 2.23, "direct_absorption_at_589_nm_per_μm": 2.5, "efficiency_of_an_ideal_solar_cell_0.5_μm_thick_by_direct_absorption_percent": 18.9}, "ground_state": {"method": "r²SCAN", "program": "dft", "energy_above_hull_meV_per_atom": 20, "magnetic_order": "ferromagnetic", "kind_of_order_is_decided_in_this_method": false}, "notes_on_the_results": {"notes": ["Every transition is moved up by 1.19 eV, which makes the least direct gap 2.02 eV, as in HSE06. The band gap in HSE06 is 1.89 eV, and without a phonon or the flip of a spin nothing is absorbed between the two.", "The transition across r²SCAN's least direct gap, at the zone-boundary point k = (0.5, 0, 0), is forbidden or nearly so: its Kane energy 2|p|²/m is under 0.01 eV. The first transition at that point whose mean Kane energy is 1 eV or more lies 2.68 eV higher.", "The polarisations' onsets lie close together: their spread, from where one reaches 1 per μm to where all do, is 0.05 eV.", "Up to 9 eV, the mean ε₂, smoothed by 0.1 eV, has peaks of 2.2 at 2.3 eV, 2.8 at 3.3 eV, 6.3 at 6.6 eV and 6.9 at 8.0 eV.", "Light of 589 nm lies above the direct gap, so the index there is the real part of a complex one, which we haven't tested and which can change fast with the wavelength. The mean index doesn't rise from 656 nm to 486, where it is 2.69 and 2.57, so it has no Abbe number.", "Sunlight (AM1.5G) offers 17.3 mA/cm² above the band gap of 1.89 eV, of which a film 500 nm thick on a mirror, with no reflection at its front, absorbs 13.0 by direct transitions. With only the radiative loss of a perfect absorber with that gap, a film's efficiency would be 18.9%. That is as uncertain as the absorption near the edge.", "The shift exceeds the gap that it corrects, so the strength of the absorption near the edge is uncertain. Where that absorption is strong, the index is uncertain too, even at long wavelengths. In a magnet one shift for all transitions is crude, and those within an ion's own shell, which colour many such crystals, are missing. With Pb and Pu, spin–orbit coupling could lower the edge by anything from almost nothing to about 1.2 eV, and no value from this spectrum is corrected for that. If p, d or f levels of Pb and Pu form a band edge, spin–orbit coupling mixes them, which can brighten a weak or forbidden transition, though not one that parity forbids. r²SCAN misplaces the f levels of Pu, so the transitions from or to them are unreliable.", "The remaining notes are on the crystal's structure and ground state.", "The ground state's moments on plutonium are the spins alone, without the orbital moments that spin–orbit coupling brings. The real moments on plutonium, and their order, may be quite different, or they may vanish.", "The magnetic order is undecided, since the lowest states are too close to rank with confidence."]}, "run_times": {"this_property": ["HSE06 single point with band energies, 2 runs (24 atoms, 36 k-points, bands at 7 k-points, spin-polarised): 20 to 22 min each on 16 vCPUs (Intel Xeon).", "PBEsol+U single point, 2 runs (24 atoms, 12 k-points, spin-polarised): 47 to 75 s each on 4 vCPUs (Intel Xeon).", "PBEsol+U search for the lowest filling of the orbitals (24 atoms, 12 k-points, spin-polarised, light settings): 5.5 min on 4 vCPUs (Intel Xeon).", "r²SCAN single point with independent-particle optics, 2 runs (24 atoms, 128 k-points, spin-polarised): 2.5 min (1 k-point for the optics, 80 empty bands) and 17 min (123 empty bands, k·p interpolation between the k-points) on 16 vCPUs (Intel Xeon).", "Together these used 17 vCPU-hours."]}}